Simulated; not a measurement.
{"formula": "Hf6NiSi2", "space_group": "P-62m", "property": "plasma frequency and Fermi velocity", "method": {"name": "r²SCAN", "program": "The DFT code and BoltzTraP2 26.3.1", "known_error": "In our tests on 28 metals, its plasma frequencies missed the measured ones by 13% in the median and were mostly too high, most of all in the magnets Fe and FeSn, at 1.7 and 2.6 times the measured."}, "notes": ["BoltzTraP2 interpolated the bands from 120 irreducible k-points. The sums over the Fermi surface are at 300 K, without spin–orbit coupling. The plasma frequency is Drude's, unscreened. All electrons are taken to have one mean free path λ, which isn't calculated. Correlations that make electrons heavier are left out."], "structure": {"cell": {"a": 7.456, "c": 3.464}, "sites": [["Hf", "3f", 0.4083, 0, 0], ["Hf", "3g", 0.7471, 0, 0.5], ["Ni", "1a", 0, 0, 0], ["Si", "2d", "1/3", "2/3", 0.5]], "relaxed_in": "r²SCAN", "starting_structure": "a calculated one from the Alexandria database"}, "values": {"plasma_frequency_eV": 3.71, "rms_fermi_velocity_1e5_m_per_s": 3.78, "resistivity_times_mean_free_path_1e-16_ohm_m2": 13.9, "lowest_plasma_frequency_eV": 2.17, "highest_plasma_frequency_eV": 5.65, "resistivity_times_mean_free_path_along_best_axis_1e-16_ohm_m2": 6.09, "resistivity_times_mean_free_path_along_worst_axis_1e-16_ohm_m2": 38.4}, "ground_state": {"method": "r²SCAN", "program": "dft", "energy_above_hull_meV_per_atom": 68, "magnetic_order": "none"}, "notes_on_the_results": {"notes": ["The plasma frequency is 2.17 eV in the ab plane and 5.65 along c, with a root mean square of 3.71. On their own k-mesh, these sums have 0.69 states per eV and atom at the Fermi level.", "The resistivity times λ is 38.4 × 10⁻¹⁶ Ω m² in the ab plane and 6.09 along c, with a harmonic mean of 13.9."]}, "run_times": {"this_property": ["r²SCAN single point with band energies, 2 runs (9 atoms, 297 k-points): 58 s (bands at 56 k-points) and 82 s (bands at 120 k-points) on 4 vCPUs (Intel Xeon).", "r²SCAN single point with band energies (9 atoms, 297 k-points, bands at 320 k-points): 55 s on 16 vCPUs (Intel Xeon).", "BoltzTraP2, band interpolation and Boltzmann transport, 2 runs (9 atoms, 8 bands): 4 s (56 irreducible k-points) and 4 s (120 irreducible k-points) on 4 vCPUs (Intel Xeon).", "Together these used 25 vCPU-minutes."]}}